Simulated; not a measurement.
{"formula": "Cs4CaCl6", "space_group": "R-3c", "property": "band gap", "method": {"name": "HSE06, without phonons or spin–orbit coupling, but for the values that name the coupling", "program": "dft"}, "values": {"band_gap_eV": 6.36, "gap_type": "direct", "valence_top_at": "Γ", "conduction_bottom_at": "Γ", "least_direct_gap_eV": 6.36, "band_gap_with_spin_orbit_eV": 6.31}, "structure": {"cell": {"a": 12.896, "c": 16.521}, "sites": [["Cs", "6a", 0, 0, 0.25], ["Cs", "18e", 0.3671, 0, 0.25], ["Ca", "6b", 0, 0, 0], ["Cl", "36f", 0.0231, 0.1839, 0.4037]], "relaxed_in": "r²SCAN+rVV10", "starting_structure": "a calculated one from the Alexandria database"}, "ground_state": {"method": "r²SCAN+rVV10", "program": "dft", "energy_above_hull_meV_per_atom": 10, "band_gap_eV": 5.55, "magnetic_order": "none"}, "notes_on_the_results": {"notes": ["The gap with spin–orbit coupling is HSE06's, less the 0.05 eV that the coupling takes from the gap in r²SCAN on this structure."], "on_the_method": {"known_error": "In our tests on 19 halides to which it gave over 6 eV, HSE06 was 2 eV narrower than the measured gap on average."}}, "run_times": {"this_property": ["HSE06 single point (22 atoms, 2×2×2 k-mesh): 18 s on 32 vCPUs (Intel Xeon).", "r²SCAN single point, 2 runs (22 atoms): 21 s (3×3×3 k-mesh) and 39 s (54 k-points) on 4 vCPUs (Intel Xeon).", "r²SCAN single point with band energies (22 atoms, 3×3×3 k-mesh, bands at 24 k-points): 17 s on 16 vCPUs (Intel Xeon).", "r²SCAN single point with band energies (22 atoms, 3×3×3 k-mesh, bands at 3 k-points): 26 s on 4 vCPUs (Intel Xeon).", "r²SCAN+SOC single point with band energies (22 atoms, 3×3×3 k-mesh, with a search for the band edges over many further k-points): 45 s on 16 vCPUs (Intel Xeon).", "Together these used 32 vCPU-minutes.", "Of these, the runs added for a study of the band edges with spin–orbit coupling (methods run: r²SCAN, r²SCAN+SOC) used 22 vCPU-minutes.", "A calculation may also rest on runs that weren't added for it."]}}